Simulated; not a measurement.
{"formula": "NaUO3Cl", "space_group": "P2_1/m", "property": "electric field gradients and quadrupole couplings", "method": {"name": "r²SCAN+rVV10", "program": "dft", "known_error": "In our tests on 74 crystals, 83 quadrupole couplings of various elements lay typically 10% from the measured ones, and within 25% four times in five, though small ones can be far off."}, "notes": ["The gradients are for atoms at rest. Vzz is the tensor's principal value of largest size. A coupling is the size of eQVzz/h, for the isotope's tabulated quadrupole moment Q (Stone, IAEA, INDC(NDS)-0833, 2021). A site's number counts its element's sites in the structure's order. The gradients are calculated with harder PAW data than usual, which can change the gradients at elements other than U by about a tenth.", "Spin–orbit coupling is left out, which can move the gradients at and beside U. In our tests it moved some heavy elements' by next to nothing, and Bi's in Bi₂Se₃ by over half.", "The remaining notes are on the crystal's structure and ground state.", "Where empty 5f levels set the gap, that in r²SCAN+rVV10 can be far narrower than a hybrid functional's, and we haven't tested it against measurement.", "With spin–orbit coupling a gap in r²SCAN+rVV10 is usually too narrow, so it needn't be nearer the real one than the gap without."], "structure": {"cell": {"a": 6.15, "b": 4.009, "c": 8.674, "beta": 94.12}, "sites": [["Na", "2e", 0.118, 0.25, 0.1841], ["U", "2e", 0.3981, 0.25, 0.8262], ["O", "2e", 0.1237, 0.25, 0.8974], ["O", "2e", 0.5156, 0.25, 0.0859], ["O", "2e", 0.6678, 0.25, 0.7525], ["Cl", "2e", 0.7736, 0.25, 0.3866]], "relaxed_in": "r²SCAN+rVV10", "starting_structure": "a calculated one, made by putting other elements into a structure from the Materials Project or the Crystallography Open Database and relaxing it with the learned potential PET-OMat"}, "values": {"sites": {"Na": {"Vzz_1e21_V_per_m2": -0.49, "asymmetry": 0.56, "isotope": "23Na", "quadrupole_coupling_size_MHz": 1.24, "highest_NQR_line_MHz": 0.653}, "U": {"Vzz_1e21_V_per_m2": 65.9, "asymmetry": 0.8, "Vzz_axis": "towards a neighbouring O"}, "O1": {"Vzz_1e21_V_per_m2": 1.02, "asymmetry": 0.09, "isotope": "17O", "quadrupole_coupling_size_MHz": 0.632, "highest_NQR_line_MHz": 0.189}, "O2": {"Vzz_1e21_V_per_m2": -2.84, "asymmetry": 0.2, "isotope": "17O", "quadrupole_coupling_size_MHz": 1.76, "highest_NQR_line_MHz": 0.523}, "O3": {"Vzz_1e21_V_per_m2": 1.29, "asymmetry": 0.22, "isotope": "17O", "quadrupole_coupling_size_MHz": 0.797, "highest_NQR_line_MHz": 0.237}, "Cl": {"Vzz_1e21_V_per_m2": -4.79, "asymmetry": 0.28, "isotope": "35Cl", "quadrupole_coupling_size_MHz": 9.46, "highest_NQR_line_MHz": 4.79}}}, "ground_state": {"method": "r²SCAN+rVV10", "program": "dft", "energy_above_hull_meV_per_atom": 22, "magnetic_order": "none"}, "run_times": {"this_property": ["r²SCAN+rVV10 single point with electric field gradients (12 atoms, 192 k-points, 800 eV cutoff): 57 s on 16 vCPUs (Intel Xeon)."]}}